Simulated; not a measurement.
{"formula": "MoH2Br8", "space_group": "C2/m", "property": "refractive index and optical absorption", "method": {"name": "r²SCAN+rVV10 by independent particles, moved to HSE06's gap, without excitons, local fields, phonons or spin–orbit coupling", "program": "dft", "known_error": "In our tests on three crystals of molecules or rare-gas atoms the refractive index was 6 to 9% too high, partly because their relaxed cells are denser than the measured ones."}, "notes": ["The onsets rest on HSE06's gap, which is too narrow in such crystals, and leave out excitons, which lower a real edge and so take back much of that error, or reverse it. In our two tests, that gap lay 0.3 and 0.4 eV above the measured edge of absorption."], "caution": "Some of these results are doubtful; see the notes after them.", "structure": {"cell": {"a": 11.637, "b": 7.659, "c": 8.691, "beta": 131.51}, "sites": [["Mo", "2a", 0, 0, 0], ["H", "4i", 0.2912, 0, 0.5476], ["Br", "4i", -0.0283, 0, 0.6884], ["Br", "4i", 0.4565, 0, 0.6775], ["Br", "8j", 0.1975, 0.2266, 0.1541]], "relaxed_in": "r²SCAN+rVV10", "starting_structure": "a calculated one from the Alexandria database"}, "values": {"refractive_index_at_long_wavelengths": 2.95, "electronic_permittivity": 8.68, "refractive_index_at_589_nm": 2.0, "refractive_index_at_589_nm_by_polarisation": {"at 16° from a": 1.8, "along b": 1.54, "at 57° from c": 2.7}, "birefringence_at_long_wavelengths": 0.265, "birefringence_at_589_nm": 1.157, "abbe_number": null, "onset_of_direct_absorption_at_1_per_μm_eV": 1.1, "onset_above_band_gap_eV": 0.12, "onset_of_direct_absorption_at_10_per_μm_eV": 1.37, "direct_absorption_at_589_nm_per_μm": 44, "efficiency_of_an_ideal_solar_cell_0.5_μm_thick_by_direct_absorption_percent": 27.9}, "ground_state": {"method": "r²SCAN+rVV10", "program": "dft", "energy_above_hull_meV_per_atom": 28, "magnetic_order": "none"}, "notes_on_the_results": {"notes": ["Every transition is moved up by 0.47 eV, which makes the least direct gap 1.09 eV, as in HSE06. The band gap in HSE06 is 0.98 eV, and without phonons nothing is absorbed between the two.", "The transition across r²SCAN+rVV10's least direct gap, at Γ, is weak: its Kane energy 2|p|²/m is 0.15 eV, as a mean over polarisations. No transition at that point up to 3.0 eV higher has a mean Kane energy of 1 eV.", "Some polarisation reaches 1 per μm at 1.09 eV, and at 1.18 eV all of them do, a spread of 0.10 eV. The first polarisation lies at 27° from a and the last at 11° from c, 87° apart.", "Up to 8 eV, the mean ε₂, smoothed by 0.1 eV, has peaks of 16 at 1.7 eV, 3.0 at 4.9 eV and 4.0 at 6.8 eV.", "Light of 589 nm lies above the direct gap, so the index there is the real part of a complex one, which we haven't tested and which can change fast with the wavelength. The mean index doesn't rise from 656 nm to 486, where it is 2.60 and 1.70, so it has no Abbe number.", "Sunlight (AM1.5G) offers 49.3 mA/cm² above the band gap of 0.98 eV, of which a film 500 nm thick on a mirror, with no reflection at its front, absorbs 44.0 by direct transitions. With only the radiative loss of a perfect absorber with that gap, a film's efficiency would be 27.9%.", "Spin–orbit coupling, which is left out, narrows the least direct gap by 0.17 eV, and may move the onsets by as much.", "The remaining notes are on the crystal's structure and ground state.", "The crystal's relaxation moved far from the starting structure.", "In our tests on crystals of molecules, so narrow a gap in r²SCAN+rVV10 was typically 25 to 40% narrower than HSE06's."]}, "run_times": {"this_property": ["HSE06 single point with band energies (11 atoms, 60 k-points, bands at 6 k-points): 34 s on 16 vCPUs (Intel Xeon).", "HSE06 single point (11 atoms, 60 k-points): 23 s on 16 vCPUs (Intel Xeon).", "r²SCAN+rVV10 single point with independent-particle optics (11 atoms, 108 k-points, 94 bands, k·p interpolation between the k-points): 35 s on 4 vCPUs (Intel Xeon).", "r²SCAN+rVV10 single point with independent-particle optics (11 atoms, 108 k-points, 1 k-point for the optics, 23 empty bands): 25 s on 4 vCPUs (Intel Xeon).", "Together these used 19 vCPU-minutes."]}}